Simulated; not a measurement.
{"material": "amorphous Sn₇₃Ga₁₈Ge₉ oxide", "family": "amorphous oxide semiconductors", "design": {"base": "Sn", "second": "Ga", "second_percent": 18, "third": "Ge", "third_percent": 9, "fourth": null, "fourth_percent": 0}, "nominal_atomic_percent": {"Ga": 6.19, "Ge": 3.09, "O": 65.64, "Sn": 25.09}, "method": "One cell of this glass, which learned potentials quenched from the melt and DFT then relaxed. One cell's values scatter about the glass's. Springs kept the hot anions from pairing. So fast a quench leaves more disorder than a real glass has, and the composition may really crystallise or unmix. VASP then calculated the cells in r²SCAN+rVV10 at one k-point, without spin. A cell counts as relaxed if no force is over 0.15 eV/Å. A learned potential proposes how the ions follow a strain or a field, and directions in which it slides are pinned. That can leave one cell's modulus a fifth too high. The moduli are Voigt's averages, an upper bound. Neighbours are counted within 1.32 times the cation's usual distance to its three nearest anions, and their means are over the cations. The mean bond length averages each kind of bond's median. The formation energy is from the elements' crystals and molecules, whose runs had their own cutoff and k-meshes, with no correction. The electrons' responses are plain r²SCAN's. ε∞ is from our DFT code, by perturbation theory on a 3×3×3 mesh, with the cells as VASP had relaxed them. The ions' part of κ is VASP's, with Born charges from a finite field at one k-point. The spectrum is VASP's, of independent electrons on a 3×3×3 mesh, with the empty bands raised by HSE06's shift. Tauc's line is fitted where α is 30,000 to 200,000 per cm, and no gap is given where it ends well below the cells' lowest transitions. The index is at 633 nm, from our DFT code's ε∞, with that spectrum's dispersion.", "check_against_measurements": {"summary": "Against measurements on dense films and bulk glasses of oxides and oxynitrides, this method's mean error, and its root-mean-square error in a change, were: density 1% low and 5% (45 cases); Young's modulus 18% low and 21% (29 cases); index 1% high and 3% (34 cases); dielectric constant κ 3% low and 37% (76 cases); Tauc gap 13% low and 23% (31 cases, and 1 with no value). Over amorphous materials of all sorts, they were 1% high and 2% for 50 bond lengths, and 1% high and 13% for 53 coordination numbers. No formation energy or thermal conductivity was compared. Those cases had ε∞ from VASP's finite field at one k-point, so the index and κ with our DFT code's ε∞ haven't been compared with measurements.", "properties": {"density": {"bar": "met", "least_change_taken_as_resolved": "12%"}, "Young's modulus": {"bar": "missed, with an error in a change of 21% (23% among films), against a bar of 11% and 64% for predicting no change", "least_change_taken_as_resolved": "26%"}, "refractive index": {"bar": "missed, with an error in a change of 4.1% among films, against a bar of 3.5% and 19% for predicting no change", "least_change_taken_as_resolved": "7%"}, "dielectric constant κ": {"bar": "missed, with an error in a change of 37% (45% among films), against a bar of 15% and 90% for predicting no change", "least_change_taken_as_resolved": "57%"}, "mean bond length": {"bar": "missed, with an error in a change of 2.7% among films, against a bar of 2% and 22% for predicting no change", "least_change_taken_as_resolved": "4%"}, "mean coordination number": {"bar": "missed, with an error in a change of 13% (15% among films), against a bar of 10% and 69% for predicting no change", "least_change_taken_as_resolved": "17%"}}}, "atoms_in_the_cell": {"Ga": 6, "Ge": 3, "O": 65, "Sn": 25}, "density_g_per_cm3": 6.001, "youngs_modulus_gpa": 128.159, "mean_coordination": 5.529, "mean_bond_length_angstrom": 2.025, "formation_energy_ev_per_atom": -1.749, "static_dielectric_constant": 13.089, "refractive_index": 2.051, "bulk_modulus_gpa": 117.803, "shear_modulus_gpa": 48.594, "electronic_dielectric_constant": 4.015, "hse06_gap_between_levels_at_gamma_ev": 2.398, "failures": [], "structure_from_the_learned_potential": {"cubic_cell_side_angstrom": 10.934, "positions_angstrom": {"Ga": [[5.625, 3.799, 5.475], [8.811, 7.185, 4.901], [0.985, 6.252, 5.059], [3.166, 7.552, 1.351], [5.352, 6.021, 3.246], [9.184, 4.629, 6.564]], "Ge": [[7.846, 6.04, 1.86], [3.162, 7.544, 7.02], [8.744, 9.796, 3.352]], "O": [[10.467, 10.316, 3.789], [6.576, 7.326, 2.453], [8.435, 0.537, 4.195], [8.112, 6.581, 0.199], [6.499, 4.906, 2.113], [9.489, 8.939, 1.874], [6.099, 1.827, 8.9], [6.397, 2.692, 4.285], [8.519, 2.876, 6.506], [10.449, 4.903, 5.298], [3.682, 4.237, 8.967], [4.606, 1.161, 2.623], [0.559, 0.767, 8.341], [4.737, 10.651, 4.662], [2.372, 0.205, 1.499], [8.75, 6.045, 3.434], [7.049, 10.143, 2.644], [5.982, 5.647, 4.969], [4.209, 6.068, 6.931], [6.489, 6.959, 8.678], [10.727, 1.596, 5.605], [2.3, 4.943, 5.162], [10.62, 0.87, 1.699], [4.741, 7.715, 0.31], [1.931, 2.861, 7.497], [10.591, 7.558, 5.11], [2.148, 7.694, 5.564], [8.237, 6.269, 6.365], [2.87, 3.553, 1.435], [0.774, 8.529, 8.217], [0.453, 3.917, 10.316], [5.132, 2.763, 0.401], [1.775, 8.431, 0.549], [4.12, 9.056, 2.427], [2.031, 10.188, 6.148], [1.635, 9.26, 3.255], [2.933, 1.93, 10.007], [10.668, 9.658, 10.596], [7.016, 8.954, 10.747], [8.485, 3.206, 10.474], [9.331, 4.839, 1.421], [8.473, 0.984, 8.27], [5.857, 9.916, 8.451], [9.423, 2.745, 3.023], [3.69, 0.668, 7.428], [8.684, 9.337, 8.979], [9.072, 4.586, 8.43], [8.433, 0.357, 0.091], [5.221, 10.618, 0.068], [6.51, 4.249, 7.248], [4.718, 8.428, 6.532], [9.98, 10.064, 6.505], [4.25, 3.18, 6.488], [6.742, 0.419, 6.059], [7.093, 1.762, 2.073], [0.92, 3.339, 3.277], [10.438, 6.856, 10.169], [2.01, 1.082, 4.296], [1.822, 6.206, 7.77], [3.621, 6.332, 2.655], [0.904, 5.915, 3.141], [4.451, 4.117, 3.603], [3.346, 8.123, 8.754], [2.438, 6.069, 10.846], [8.089, 8.77, 4.598]], "Sn": [[0.629, 9.911, 1.463], [4.175, 2.325, 8.424], [2.393, 4.035, 10.537], [5.849, 9.064, 1.466], [0.124, 1.513, 3.605], [8.84, 1.948, 1.165], [3.954, 1.152, 0.614], [7.176, 10.875, 9.611], [9.041, 8.393, 10.762], [9.714, 4.95, 10.347], [10.514, 10.056, 8.522], [5.048, 10.383, 6.626], [5.267, 8.253, 9.433], [3.174, 10.639, 3.363], [2.528, 4.571, 3.116], [2.815, 4.572, 7.058], [8.859, 0.833, 6.207], [5.623, 3.095, 2.269], [0.63, 9.267, 5.174], [1.457, 7.359, 9.642], [7.75, 2.959, 8.454], [6.416, 0.722, 3.928], [1.568, 1.117, 6.658], [10.26, 4.593, 3.227], [6.25, 6.234, 6.91]]}}, "structure_relaxed_by_dft": {"cubic_cell_side_angstrom": 10.872, "positions_angstrom": {"Ga": [[5.283, 3.657, 5.11], [8.696, 7.097, 4.966], [1.005, 6.275, 4.995], [3.14, 7.388, 1.319], [5.377, 6.037, 3.299], [9.328, 4.529, 6.555]], "Ge": [[7.741, 5.925, 1.858], [3.164, 7.643, 6.998], [8.648, 9.696, 3.349]], "O": [[10.405, 10.183, 3.724], [6.584, 7.275, 2.503], [8.429, 0.547, 4.065], [8.025, 6.485, 0.181], [6.287, 4.843, 2.027], [9.38, 8.783, 1.88], [6.408, 1.566, 8.616], [6.61, 2.611, 4.662], [8.486, 2.872, 6.554], [10.507, 4.847, 5.233], [3.617, 4.304, 8.946], [4.458, 1.124, 2.184], [0.767, 0.761, 8.467], [4.683, 0.084, 4.595], [2.176, 0.13, 1.405], [8.611, 5.931, 3.481], [6.966, 10.133, 2.6], [5.841, 5.482, 5.02], [4.189, 6.143, 6.956], [6.417, 7.064, 8.59], [10.701, 1.58, 5.551], [2.401, 4.998, 5.088], [10.443, 0.84, 1.694], [4.775, 7.476, 0.374], [1.493, 3.16, 7.236], [10.484, 7.525, 5.109], [2.077, 7.731, 5.587], [8.135, 6.013, 6.372], [3.26, 3.752, 1.307], [0.765, 8.555, 8.177], [0.391, 3.821, 10.599], [5.159, 2.375, 10.718], [1.739, 8.347, 0.592], [4.091, 8.967, 2.49], [2.08, 10.336, 6.073], [1.654, 9.203, 3.305], [2.8, 2.012, 9.838], [10.542, 9.628, 10.579], [6.986, 8.937, 10.72], [8.45, 3.202, 10.492], [9.215, 4.793, 1.45], [8.806, 0.884, 8.232], [5.861, 9.847, 8.337], [9.362, 2.75, 3.083], [3.81, 0.984, 7.52], [8.681, 9.177, 8.879], [9.291, 4.502, 8.418], [8.186, 0.416, 0.122], [4.798, 10.116, 10.775], [6.364, 4.115, 8.12], [4.506, 8.639, 6.368], [9.989, 10.031, 6.471], [4.312, 3.363, 6.602], [6.842, 0.237, 5.995], [6.908, 2.012, 2.099], [0.941, 3.334, 2.929], [10.391, 6.827, 10.148], [2.049, 1.207, 4.086], [1.772, 6.235, 7.762], [3.635, 6.247, 2.727], [0.91, 5.917, 3.082], [4.353, 3.714, 3.512], [3.303, 8.15, 8.759], [2.351, 6.003, 10.803], [7.975, 8.686, 4.602]], "Sn": [[0.528, 9.762, 1.553], [4.67, 2.604, 8.593], [2.312, 3.974, 10.434], [5.783, 8.954, 1.49], [0.146, 1.519, 3.549], [8.727, 1.933, 1.238], [3.69, 0.828, 0.282], [7.338, 10.706, 9.35], [8.971, 8.293, 10.709], [9.671, 4.951, 10.35], [10.473, 10.099, 8.507], [5.007, 10.519, 6.588], [5.194, 8.312, 9.467], [3.153, 10.628, 3.271], [2.531, 4.532, 3.092], [2.772, 4.624, 7.053], [8.835, 0.84, 6.101], [5.236, 3.072, 1.734], [0.642, 9.265, 5.22], [1.45, 7.362, 9.583], [7.966, 2.868, 8.527], [6.428, 0.861, 3.846], [1.659, 1.264, 6.791], [10.207, 4.592, 3.195], [6.202, 5.868, 7.095]]}}, "run_times": ["r²SCAN response to a field in our DFT code, 4 runs (99 atoms): 27 to 32 s each on one H100."]}